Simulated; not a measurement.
{"formula": "CaCo2Mn4O12", "space_group": "P1", "property": "electric field gradients and quadrupole couplings", "method": {"name": "r²SCAN+U+rVV10 (U = 2.3 eV on Co and 1.7 eV on Mn)", "program": "dft", "known_error": "In our tests on 74 crystals, none a known magnet or with a U, 83 quadrupole couplings lay typically 10% from the measured ones, but small ones can be far off, and in four salts with nearly degenerate d orbitals Fe's Mössbauer splittings were mostly 1.6 to 3 times too large."}, "notes": ["The gradients are for atoms at rest. Vzz is the tensor's principal value of largest size. A coupling is the size of eQVzz/h, for the isotope's tabulated quadrupole moment Q (Stone, IAEA, INDC(NDS)-0833, 2021). A site's number counts its element's sites in the structure's order.", "The gradients are those of the magnetic state, whose order, uneven filling of the orbitals or slight distortion can give a site a gradient or an asymmetry that the structure's symmetry forbids. Where it makes a site's atoms differ, the largest is given. An NQR line leaves out the hyperfine field of that order, which would split it.", "The remaining notes are on the crystal's structure and ground state.", "In our tests on oxides, the gap in r²SCAN with a U missed measured ones by 0.5 eV on average, and was about as often too wide as too narrow.", "r²SCAN+U+rVV10 can choose the wrong magnetic order, or give one to a crystal that really has none."], "caution": "The crystal's structure or ground state is in some doubt; see the notes after the results.", "values": {"sites": {"Ca": {"Vzz_1e21_V_per_m2": -4.33, "asymmetry": 0.1, "isotope": "43Ca", "quadrupole_coupling_size_MHz": 4.27, "highest_NQR_line_MHz": 0.914}, "Co1": {"Vzz_1e21_V_per_m2": -2.7, "asymmetry": 0.6, "Vzz_axis": "at 54° to its shortest bond (to O)", "isotope": "59Co", "quadrupole_coupling_size_MHz": 27.5, "highest_NQR_line_MHz": 5.67}, "Co2": {"Vzz_1e21_V_per_m2": -2.7, "asymmetry": 0.59, "Vzz_axis": "at 54° to its shortest bond (to O)", "isotope": "59Co", "quadrupole_coupling_size_MHz": 27.4, "highest_NQR_line_MHz": 5.66}, "Mn1": {"Vzz_1e21_V_per_m2": 1.79, "asymmetry": 0.39, "isotope": "55Mn", "quadrupole_coupling_size_MHz": 14.3, "highest_NQR_line_MHz": 4.17}, "Mn2": {"Vzz_1e21_V_per_m2": 1.77, "asymmetry": 0.4, "isotope": "55Mn", "quadrupole_coupling_size_MHz": 14.1, "highest_NQR_line_MHz": 4.1}, "Mn3": {"Vzz_1e21_V_per_m2": 1.76, "asymmetry": 0.4, "isotope": "55Mn", "quadrupole_coupling_size_MHz": 14.1, "highest_NQR_line_MHz": 4.1}, "Mn4": {"Vzz_1e21_V_per_m2": 1.8, "asymmetry": 0.39, "isotope": "55Mn", "quadrupole_coupling_size_MHz": 14.3, "highest_NQR_line_MHz": 4.18}, "O1": {"Vzz_1e21_V_per_m2": -1.69, "asymmetry": 0.52, "isotope": "17O", "quadrupole_coupling_size_MHz": 1.05, "highest_NQR_line_MHz": 0.3}, "O2": {"Vzz_1e21_V_per_m2": -4.75, "asymmetry": 0.06, "isotope": "17O", "quadrupole_coupling_size_MHz": 2.94, "highest_NQR_line_MHz": 0.882}, "O3": {"Vzz_1e21_V_per_m2": -4.41, "asymmetry": 0.03, "isotope": "17O", "quadrupole_coupling_size_MHz": 2.73, "highest_NQR_line_MHz": 0.819}, "O4": {"Vzz_1e21_V_per_m2": -1.71, "asymmetry": 0.53, "isotope": "17O", "quadrupole_coupling_size_MHz": 1.06, "highest_NQR_line_MHz": 0.303}, "O5": {"Vzz_1e21_V_per_m2": -1.59, "asymmetry": 0.17, "isotope": "17O", "quadrupole_coupling_size_MHz": 0.981, "highest_NQR_line_MHz": 0.293}, "O6": {"Vzz_1e21_V_per_m2": -4.41, "asymmetry": 0.03, "isotope": "17O", "quadrupole_coupling_size_MHz": 2.73, "highest_NQR_line_MHz": 0.818}, "O7": {"Vzz_1e21_V_per_m2": -4.42, "asymmetry": 0.04, "isotope": "17O", "quadrupole_coupling_size_MHz": 2.73, "highest_NQR_line_MHz": 0.82}, "O8": {"Vzz_1e21_V_per_m2": -1.6, "asymmetry": 0.17, "isotope": "17O", "quadrupole_coupling_size_MHz": 0.99, "highest_NQR_line_MHz": 0.295}, "O9": {"Vzz_1e21_V_per_m2": -1.7, "asymmetry": 0.54, "isotope": "17O", "quadrupole_coupling_size_MHz": 1.05, "highest_NQR_line_MHz": 0.301}, "O10": {"Vzz_1e21_V_per_m2": -4.41, "asymmetry": 0.03, "isotope": "17O", "quadrupole_coupling_size_MHz": 2.73, "highest_NQR_line_MHz": 0.819}, "O11": {"Vzz_1e21_V_per_m2": -4.76, "asymmetry": 0.06, "isotope": "17O", "quadrupole_coupling_size_MHz": 2.94, "highest_NQR_line_MHz": 0.883}, "O12": {"Vzz_1e21_V_per_m2": -1.7, "asymmetry": 0.52, "isotope": "17O", "quadrupole_coupling_size_MHz": 1.05, "highest_NQR_line_MHz": 0.302}}}, "structure": {"cell": {"a": 4.897, "b": 4.9, "c": 10.028, "alpha": 80.64, "beta": 84.84, "gamma": 59.98}, "sites": [["Ca", "1a", 0.0059, 0.0043, -0.0018], ["Co", "1a", 0.3348, 0.7696, 0.7226], ["Co", "1a", 0.6769, 0.9152, 0.2735], ["Mn", "1a", 0.0118, 0.2484, 0.2783], ["Mn", "1a", 0.3464, 0.579, 0.2783], ["Mn", "1a", 0.6653, 0.1059, 0.718], ["Mn", "1a", 0.9998, 0.4408, 0.718], ["O", "1a", 0.0167, 0.615, 0.1722], ["O", "1a", 0.0092, 0.8842, 0.3704], ["O", "1a", 0.3359, 0.4685, 0.6253], ["O", "1a", 0.3278, 0.0742, 0.8239], ["O", "1a", 0.3399, 0.9478, 0.1716], ["O", "1a", 0.3424, 0.2174, 0.3709], ["O", "1a", 0.6695, 0.802, 0.6253], ["O", "1a", 0.6718, 0.3974, 0.8246], ["O", "1a", 0.6839, 0.2804, 0.1723], ["O", "1a", 0.6759, 0.5506, 0.3709], ["O", "1a", 1.0023, 0.1355, 0.6258], ["O", "1a", 0.9951, 0.7417, 0.824]], "relaxed_in": "r²SCAN+U+rVV10 (U = 2.3 eV on Co and 1.7 eV on Mn)", "starting_structure": "a calculated one from the Alexandria database"}, "ground_state": {"method": "r²SCAN+U+rVV10", "program": "dft", "energy_above_hull_meV_per_atom": 56, "magnetic_order": "ferromagnetic", "kind_of_order_is_decided_in_this_method": false}, "notes_on_the_results": {"notes": ["By Löwdin's projections, Co1's d orbitals hold 7.29 electrons, and dxy + dx²−y² − (dxz + dyz)/2 − dz² is −0.14, with z along the axis of Vzz; Co2's d orbitals hold 7.29 electrons, and dxy + dx²−y² − (dxz + dyz)/2 − dz² is −0.14, with z along the axis of Vzz. These counts move charge from anions to cations, so they compare only between sites with like neighbours, and to about 0.03 electron. A positive imbalance makes Vzz more positive, but uneven p orbitals, which aren't counted, often outweigh it.", "The remaining notes are on the crystal's structure and ground state.", "The crystal's relaxation moved far from the starting structure.", "The magnetic order is undecided, since the lowest states are too close to rank with confidence."]}, "run_times": {"this_property": ["r²SCAN+U+rVV10 single point with electric field gradients (19 atoms, 256 k-points, spin-polarised): 3.0 min on 16 vCPUs (AMD EPYC).", "r²SCAN+U+rVV10 single point (19 atoms, 256 k-points, spin-polarised): 2.7 min on 16 vCPUs (AMD EPYC).", "Together these used 92 vCPU-minutes."]}}